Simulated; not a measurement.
{"formula": "La5Ge2C2", "space_group": "Pbam", "property": "surface energy and work function", "of": {"face": "(1 1 0)", "terminations": ["Ge, with 2 La at 0.91 Å beneath it as cut", "La, with Ge at 0.71 Å beneath it as cut"]}, "method": {"name": "r²SCAN on a slab", "program": "dft", "known_error": "In our r²SCAN tests on four faces of Fe and Ni, work functions were 0.25 to 1.0 eV too low, and Fe's mean surface energy matched measurement; other magnets' are untested."}, "notes": ["The slab was started in the crystal's magnetic order, and no other was tried at the face.", "The surface stress is rough: in our test on one face of a metal, it went from 0.8 to 1.9 N/m with the mesh and the thickness.", "The cut isn't flat, but goes round some atoms.", "The slab's two sides differ, so its energy and stress are their means, and any pair of numbers is in the order of the terminations.", "The slab is bare and stoichiometric. A learned potential (PET-OMat) chose its cut and starting positions, from which r²SCAN relaxed it, with its middle held. A reconstruction may have been missed, and no other thickness was tried.", "The remaining notes are on the crystal's structure and ground state.", "r²SCAN can give a metal moments that are too large, or that the real one lacks, and can choose the wrong order."], "caution": "The crystal's structure or ground state is in some doubt; see the notes after the results.", "structure": {"cell": {"a": 8.242, "b": 12.995, "c": 4.321}, "sites": [["La", "2a", 0, 0, 0], ["La", "4g", 0.1768, 0.289, 0], ["La", "4h", 0.1648, 0.5623, 0.5], ["Ge", "4h", 0.0417, 0.8281, 0.5], ["C", "4g", 0.0422, 0.4542, 0]], "relaxed_in": "r²SCAN", "starting_structure": "a measured one from the Crystallography Open Database", "slab": {"atoms": 36, "thickness_A": 13.9, "surface_cell": {"a": 4.32, "b": 15.39, "gamma": 90.0}}}, "values": {"mean_surface_energy_J_per_m2": 0.9, "work_function_eV": [2.63, 2.4], "mean_tensile_surface_stress_averaged_over_directions_N_per_m": 1.0, "outer_atoms_move_out_from_slab_middle_A": [{"Ge": -0.62}, {"La": -0.13}]}, "ground_state": {"method": "r²SCAN", "program": "dft", "energy_above_hull_meV_per_atom": 0, "magnetic_order": "antiferromagnetic"}, "notes_on_the_results": {"notes": ["The cut breaks 18.0 La–La (3.60 to 4.03 Å) and 15.0 La–Ge (3.13 to 3.60 Å) bonds per nm², besides 1.5 La–Ge (3.89 Å) contacts, for the two new faces together.", "Another cut of this face gives 0.99 J/m², as the mean of its two sides.", "The remaining notes are on the crystal's structure and ground state.", "Its volume ends 6% smaller and its cell's a ends 7% shorter than in the measured structure from which it began, which is beyond the usual error."]}, "run_times": {"this_property": ["The learned potential PET-OMat, first guess at the structure, which DFT may not use (18 atoms): 11 s on 4 vCPUs (AMD EPYC).", "The learned potential PET-OMat, screening and relaxations of candidate slabs, 4 runs: from 47 s (at most 96 atoms, 1 face) to 4.8 min (at most 96 atoms, 14 faces) on 16 vCPUs (Intel Xeon), summing to 10 min.", "r²SCAN relaxation in a fixed cell, 4 runs (spin-polarised, cell with vacuum): from 3.7 min (18 atoms, 45 k-points, 7 steps) to 19 min (36 atoms, 27 k-points, 9 steps) on 16 vCPUs, summing to 37 min.", "r²SCAN single point, 7 runs (spin-polarised): from 2.6 min (18 atoms, 455 k-points) to 18 min (36 atoms, 52 k-points, cell with vacuum) on 16 vCPUs (Intel Xeon), summing to 55 min.", "Together these used 27 vCPU-hours.", "These runs were for 4 cuts of its faces together."]}}